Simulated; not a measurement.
{"formula": "Na3PaF8", "space_group": "I4/mmm", "property": "Seebeck coefficient against doping and temperature", "of": {"carriers": "holes"}, "method": {"name": "Boltzmann equation at a constant relaxation time, on HSE06's bands with spin–orbit coupling, as our own script fitted them to its levels and r²SCAN's", "program": "The DFT code and BoltzTraP2 26.3.1", "known_error": "In our only tests with gaps over 1 eV in r²SCAN, on three oxides and TiCoSb, whose gaps reach 2.2 eV, it fell short of all 14 measured coefficients, typically by a third."}, "notes": ["BoltzTraP2 interpolated the bands from 46 k-points that symmetry leaves distinct, and misses further points near the edges by about 1 meV.", "Each mass is that of one parabolic band with as many holes and the same conductivity or Seebeck coefficient.", "The values without an axis are for grains of all orientations side by side.", "While one sign of carrier conducts, the coefficient depends on how the relaxation time changes with energy, and not on its length. The second set of values has scattering in proportion to the density of states, which in doped crystals missed measurements by more, nearly always falling short, and sometimes had the wrong sign.", "Doping only moves the Fermi level in the static crystal's bands, which is crude at 10²¹ per cm³. Phonon drag and polarons are left out, and whether the crystal can be so doped or so heated isn't calculated.", "The remaining notes are on the crystal's structure and ground state.", "Few compounds of Pa have been made, so a missing competing phase is likelier than usual.", "Where empty 5f levels set the gap, that in r²SCAN can be far narrower than a hybrid functional's, and we haven't tested it against measurement.", "With spin–orbit coupling a gap in r²SCAN is usually too narrow, so it needn't be nearer the real one than the gap without."], "caution": "Some of these results are doubtful; see the notes after them.", "structure": {"cell": {"a": 5.423, "c": 10.817}, "sites": [["Na", "2a", 0, 0, 0], ["Na", "4d", 0, 0.5, 0.25], ["Pa", "2b", 0, 0, 0.5], ["F", "16m", 0.2351, 0.2351, 0.3822]], "relaxed_in": "r²SCAN", "starting_structure": "a measured one from the Crystallography Open Database"}, "values": {"net_doping_per_cm3": [1e+18, 1e+19, 1e+20, 1e+21], "seebeck_coefficient_microvolt_per_K": {"300 K": [732, 534, 340, 170], "600 K": [840, 642, 444, 251], "900 K": [894, 696, 498, 302]}, "seebeck_coefficient_with_scattering_by_density_of_states_microvolt_per_K": {"300 K": [625, 427, 233, 67], "600 K": [752, 554, 356, 167], "900 K": [823, 625, 427, 233]}, "seebeck_coefficient_by_axis_microvolt_per_K": {"a": {"300 K": [728, 530, 336, 166], "600 K": [832, 634, 436, 242], "900 K": [888, 690, 492, 296]}, "c": {"300 K": [755, 557, 362, 192], "600 K": [877, 679, 481, 288], "900 K": [918, 720, 521, 324]}}, "conductivity_over_relaxation_time_1e18_per_ohm_m_s": {"300 K": [0.0062, 0.062, 0.6, 5.0], "600 K": [0.0032, 0.032, 0.32, 2.9], "900 K": [0.0022, 0.022, 0.22, 2.1]}, "conductivity_over_relaxation_time_by_axis_1e18_per_ohm_m_s": {"a": {"300 K": [0.008, 0.08, 0.78, 6.4], "600 K": [0.004, 0.04, 0.39, 3.6], "900 K": [0.0026, 0.026, 0.26, 2.5]}, "c": {"300 K": [0.0025, 0.025, 0.25, 2.2], "600 K": [0.0017, 0.017, 0.17, 1.6], "900 K": [0.0014, 0.014, 0.14, 1.3]}}, "fermi_level_below_the_valence_band_top_eV": {"300 K": [-0.15, -0.09, -0.03, 0.04], "600 K": [-0.39, -0.27, -0.15, -0.03], "900 K": [-0.65, -0.47, -0.29, -0.11]}, "conductivity_mass_in_electron_masses": {"300 K": [4.6, 4.6, 4.7, 5.6], "600 K": [8.8, 8.8, 8.8, 9.6], "900 K": [13, 13, 13, 13]}, "seebeck_mass_in_electron_masses": {"300 K": [6.3, 6.4, 6.5, 7.3], "600 K": [7.3, 7.3, 7.3, 7.4], "900 K": [7.4, 7.4, 7.4, 7.4]}, "highest_power_factor_over_relaxation_time_1e10_W_per_m_K2_s": {"300 K": 14, "600 K": 19, "900 K": 19}, "doping_at_that_power_factor_per_cm3": {"300 K": 1e+21, "600 K": 1e+21, "900 K": 1e+21}, "seebeck_coefficient_at_that_power_factor_microvolt_per_K": {"300 K": 170, "600 K": 251, "900 K": 302}, "gap_of_these_bands_eV": 6.47}, "ground_state": {"method": "r²SCAN", "program": "dft", "energy_above_hull_meV_per_atom": 0, "magnetic_order": "none"}, "notes_on_the_results": {"notes": ["The bands are r²SCAN's, corrected by a fit to HSE06's own levels at 42 k-points. Near the edges the fit misses a point that is left out of it by about 6 meV, on average.", "The bands have a gap of 6.47 eV, against a gap of 4.73 eV in r²SCAN with spin–orbit coupling. HSE06 places f bands only roughly, so these results would be unreliable if the narrow f bands of Pa lay near a band edge, which this calculation doesn't tell.", "Within 0.3 eV of their top, the valence bands have maxima at the zone-boundary point k = (0, 0, 1) (one valley), at Γ (one valley, 0.03 eV lower), at the zone-boundary point k = (0.5, 0.5, 0) (2 valleys, 0.08 eV lower), at Γ (one valley, 0.17 eV lower) and further off at other points. Here k is in the reciprocal axes of the conventional cell. Valleys with a barrier of under 15 meV between them count as one.", "The highest power factor is sought among the dopings of 10¹⁷ to 10²¹ per cm³ that give the coefficient the carriers' own sign, and leave the Fermi level within 0.5 eV of the gap. At 300, 600 and 900 K it is still rising at one of those limits."]}, "run_times": {"this_property": ["r²SCAN+SOC single point with band energies, 2 runs (12 atoms, 75 k-points): 10 s (bands at 30 k-points) and 11 s (bands at 56 k-points) on 16 vCPUs (AMD EPYC).", "r²SCAN+SOC single point with band energies (12 atoms, 75 k-points, bands at 6 k-points): 15 s on 4 vCPUs (AMD EPYC).", "Gaussian-process model of a hybrid's correction to the bands, 3 runs: 1 to 2 s each on 4 vCPUs (AMD EPYC), summing to 5 s.", "HSE06+SOC single point with band energies, 2 runs (12 atoms, 3×3×3 k-mesh, light settings): 5.0 min (bands at 16 k-points) and 6.3 min (bands at 20 k-points) on 16 vCPUs (AMD EPYC).", "BoltzTraP2, band interpolation and Boltzmann transport (12 atoms, 19 bands, 46 irreducible k-points): 10 s on 4 vCPUs (AMD EPYC).", "BoltzTraP2, band interpolation and search for valleys (12 atoms, 19 bands, 46 irreducible k-points): 3 s on 4 vCPUs (AMD EPYC).", "Together these used 3.2 vCPU-hours."]}}